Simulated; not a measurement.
{"formula": "Fe3Ge", "space_group": "Fm-3m", "property": "core-level shift in X-ray photoemission", "of": {"line": "Ge 3d", "reference": "germanium, in space group 227"}, "method": {"name": "r²SCAN without spin–orbit coupling, with a core electron lifted to the Fermi level on one atom in a supercell of 32 atoms, and the valence electrons relaxed (ΔSCF). Our own script subtracts the reference crystal's result", "program": "VASP 6.6.1, with our DFT code and pydefect 0.10.1 for a charged supercell's images", "known_error": "Our only tests on magnets were ten lines of Fe, Co, Ni, NiO, Co₃Sn₂S₂, CuBi₂O₄ and VN (to which r²SCAN gives moments), of which divalent Cu's lay 1.5 eV below the measured one, and the others from 0.7 below to 0.4 above, while in ionic oxides without moments most lines were about 1 eV too high."}, "notes": ["The reference is counted from its valence band's top, so the shift is higher than it would be from its Fermi level, by up to its gap. The reference's hole is corrected for its periodic images, and that is subtracted with it.", "A positive shift is a higher binding energy than the reference's. The initial-state part is from the level's depth in the ground state, and the screening part is positive where the hole is screened less well than in the reference. Satellites, vibrations and surfaces are left out.", "The level's depth is from the crystal's own cell, and the screening part from two runs of the supercell with the same settings, with the hole and without. There the hole's atom is a species of its own, and the others may have softer PAW files.", "The reference was calculated at its measured structure.", "The remaining notes are on the crystal's structure and ground state.", "A real form can lie above another if it is made at high pressure or temperature. DFT can also misrank two forms, as r²SCAN puts rutile above anatase, and hcp Co above bcc.", "r²SCAN puts the magnetic metals Cr, Fe and Co too low in energy beside many of their compounds, so one that has been made can seem unstable, most of all where that element is among its competing phases.", "r²SCAN can give a metal moments that are too large, or that the real one lacks, and can choose the wrong order."], "values": {"binding_energy_from_the_fermi_level_eV": 28.96, "binding_energy_shift_eV": -0.4, "initial_state_part_eV": -0.05, "screening_part_eV": -0.35, "counted_from": "the Fermi level", "reference_counted_from": "the valence band's top"}, "structure": {"cell": {"a": 5.753}, "sites": [["Fe", "4a", 0, 0, 0], ["Fe", "8c", 0.25, 0.25, 0.25], ["Ge", "4b", 0.5, 0.5, 0.5]], "relaxed_in": "r²SCAN", "starting_structure": "a calculated one from the Materials Project"}, "ground_state": {"method": "r²SCAN", "program": "our DFT code", "energy_above_hull_meV_per_atom": 65, "magnetic_order": "ferromagnetic"}, "notes_on_the_results": {"notes": ["The spins were started in the crystal's ferromagnetic order. The reference, germanium, is calculated with no moments allowed, so any shift includes what the moments themselves do.", "The remaining notes are on the crystal's structure and ground state.", "The crystal lies 65 meV per atom above another structure of this formula, one from the Materials Project in space group Pm-3m."]}, "run_times": {"this_property": ["Our DFT code, r²SCAN DFPT permittivity and Born charges with their ground state (2 atoms, 9×9×9 k-mesh, 9×9×9 k-mesh for the density and further k-points of its own for the field's response): 6 s on 4 vCPUs (AMD EPYC).", "pydefect, image-charge correction: 3 s on 4 vCPUs (AMD EPYC).", "Its runs, timed or not, include those on its reference."]}}